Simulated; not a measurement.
{"formula": "CaPdP2O7", "space_group": "Imma", "property": "Seebeck coefficient against doping and temperature", "of": {"carriers": "holes"}, "method": {"name": "Boltzmann equation at a constant relaxation time, on r²SCAN's bands with spin–orbit coupling", "program": "The DFT code and BoltzTraP2 26.3.1", "known_error": "In our tests on 18 doped crystals with gaps under 1 eV in r²SCAN, it missed 76 measured coefficients by 24 μV/K in the median, and nine in ten by under 100."}, "notes": ["BoltzTraP2 interpolated the bands from 350 k-points that symmetry leaves distinct, and misses further points near the edges by about 1 meV.", "Each mass is that of one parabolic band with as many holes and the same conductivity or Seebeck coefficient. Those are of the holes alone, and count the undoped crystal's own among them.", "While one sign of carrier conducts, the coefficient depends on how the relaxation time changes with energy, and not on its length. The second set of values has scattering in proportion to the density of states, which in doped crystals missed measurements by more, nearly always falling short, and sometimes had the wrong sign.", "The highest power factor is sought among the dopings of 10¹⁷ to 10²¹ per cm³ that give the coefficient the carriers' own sign, and leave the Fermi level within 0.5 eV of the gap.", "Doping only moves the Fermi level in the static crystal's bands, which is crude at 10²¹ per cm³. Phonon drag and polarons are left out, and whether the crystal can be so doped or so heated isn't calculated."], "caution": "Some of these results are doubtful; see the notes after them.", "structure": {"cell": {"a": 5.873, "b": 12.963, "c": 7.26}, "sites": [["Ca", "4a", 0, 0, 0], ["Pd", "4c", 0.25, 0.25, 0.25], ["P", "8h", 0, 0.1398, 0.5616], ["O", "4e", 0, 0.25, 0.6632], ["O", "8h", 0, 0.0574, 0.7031], ["O", "16j", 0.2192, 0.1374, 0.4434]], "relaxed_in": "r²SCAN", "starting_structure": "a calculated one from the Materials Cloud three-dimensional crystals database, as copied in the data set Massive Atomic Diversity"}, "values": {"net_doping_per_cm3": [1e+18, 1e+19, 1e+20, 1e+21], "seebeck_coefficient_microvolt_per_K": {"300 K": [670, 471, 271, 55], "600 K": [648, 501, 302, 88], "900 K": [434, 447, 318, 107]}, "seebeck_coefficient_with_scattering_by_density_of_states_microvolt_per_K": {"300 K": [706, 507, 308, 85], "600 K": [710, 540, 340, 120], "900 K": [536, 510, 354, 138]}, "seebeck_coefficient_by_axis_microvolt_per_K": {"a": {"300 K": [670, 472, 271, 55], "600 K": [665, 502, 302, 88], "900 K": [471, 462, 318, 107]}, "b": {"300 K": [569, 370, 166, -77], "600 K": [-563, 337, 197, -55], "900 K": [-573, -553, 36, -36]}, "c": {"300 K": [571, 372, 169, -68], "600 K": [-774, 112, 197, -47], "900 K": [-550, -575, -232, -37]}}, "conductivity_over_relaxation_time_1e18_per_ohm_m_s": {"300 K": [0.03, 0.3, 3.0, 29], "600 K": [0.036, 0.29, 2.9, 28], "900 K": [0.29, 0.45, 2.9, 27]}, "conductivity_over_relaxation_time_by_axis_1e18_per_ohm_m_s": {"a": {"300 K": [0.089, 0.89, 8.9, 86], "600 K": [0.11, 0.87, 8.7, 84], "900 K": [0.84, 1.3, 8.6, 82]}, "b": {"300 K": [7.1e-05, 0.0007, 0.0059, 0.0089], "600 K": [0.00015, 0.00032, 0.0027, 0.0073], "900 K": [0.0042, 0.0028, 0.0021, 0.0059]}, "c": {"300 K": [0.00011, 0.0011, 0.0095, 0.015], "600 K": [0.0011, 0.00062, 0.0045, 0.013], "900 K": [0.027, 0.017, 0.0052, 0.01]}}, "undoped_seebeck_coefficient_microvolt_per_K": {"600 K": 572, "900 K": 430}, "undoped_seebeck_coefficient_with_scattering_by_density_of_states_microvolt_per_K": {"600 K": 730, "900 K": 539}, "undoped_seebeck_coefficient_by_axis_microvolt_per_K": {"a": {"600 K": 652, "900 K": 470}, "b": {"600 K": -789, "900 K": -573}, "c": {"600 K": -763, "900 K": -546}}, "undoped_conductivity_over_relaxation_time_1e18_per_ohm_m_s": {"600 K": 0.017, "900 K": 0.28}, "undoped_conductivity_over_relaxation_time_by_axis_1e18_per_ohm_m_s": {"a": {"600 K": 0.047, "900 K": 0.8}, "b": {"600 K": 0.00028, "900 K": 0.0044}, "c": {"600 K": 0.0026, "900 K": 0.029}}, "undoped_carriers_of_each_sign_per_cm3": {"600 K": 5e+17, "900 K": 8.9e+18}, "fermi_level_below_the_valence_band_top_eV": {"300 K": [-0.15, -0.09, -0.03, 0.09], "600 K": [-0.32, -0.21, -0.09, 0.09], "900 K": [-0.35, -0.31, -0.16, 0.09]}, "conductivity_mass_in_electron_masses": {"300 K": [0.95, 0.95, 0.95, 0.98], "600 K": [0.97, 0.97, 0.97, 1.0], "900 K": [0.99, 0.99, 1.0, 1.0]}, "seebeck_mass_in_electron_masses": {"300 K": [3.9, 3.9, 3.7, 1.9], "600 K": [2.5, 2.5, 2.4, 1.5], "900 K": [1.9, 1.9, 1.8, 1.3]}, "highest_power_factor_over_relaxation_time_1e10_W_per_m_K2_s": {"300 K": 26, "600 K": 36, "900 K": 43}, "doping_at_that_power_factor_per_cm3": {"300 K": 3e+20, "600 K": 4e+20, "900 K": 4e+20}, "seebeck_coefficient_at_that_power_factor_microvolt_per_K": {"300 K": 188, "600 K": 188, "900 K": 188}, "gap_of_these_bands_eV": 0.77}, "ground_state": {"method": "r²SCAN", "program": "dft", "energy_above_hull_meV_per_atom": 0, "magnetic_order": "none"}, "notes_on_the_results": {"notes": ["The undoped crystal's own electrons and holes change the coefficient by 10 μV/K or more up to 10¹⁸ per cm³ at 600 K and up to 10¹⁹ at 900 K, and the second set's often at heavier doping and lower temperature too. Those values hang on the gap, and on giving electrons and holes the same relaxation time. r²SCAN usually makes a gap too narrow. HSE06 gives these bands a gap of 2.38 eV.", "The bands have a gap of 0.77 eV, against a gap of 0.76 eV without spin–orbit coupling.", "Within 0.3 eV of their top, the valence bands have maxima at the zone-boundary point k = (0, 1, 0) (one valley). Here k is in the reciprocal axes of the conventional cell. Valleys with a barrier of under 15 meV between them count as one.", "The undoped values hang on the gap, and the coefficient above all on the assumption that electrons and holes have the same relaxation time. At 300 K the gap is too wide for the sums to give them.", "The values without an axis are for grains of all orientations side by side. It can conduct under 5% as well along b and along c as it does at best, so the coefficient there is of little use, and a few carriers of the other sign can set it.", "The remaining notes are on the crystal's structure and ground state.", "In our tests on compounds of Rh, Ir, Pd, Pt or Au with oxygen or a halogen, so narrow a gap in r²SCAN was typically 45 to 65% narrower than HSE06's, which may itself be too wide."]}, "run_times": {"this_property": ["r²SCAN+SOC single point with band energies, 3 runs (22 atoms, 72 k-points): from 32 s (bands at 30 k-points) to 93 s (bands at 248 k-points) on 16 vCPUs (AMD EPYC), summing to 3.0 min.", "BoltzTraP2, band interpolation and Boltzmann transport (22 atoms, 3 bands, 350 irreducible k-points): 3 s on 4 vCPUs (AMD EPYC).", "BoltzTraP2, band interpolation and search for valleys (22 atoms, 3 bands, 350 irreducible k-points): 3 s on 4 vCPUs (AMD EPYC).", "Together these used 49 vCPU-minutes."]}}